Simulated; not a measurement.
{"formula": "Na3MoO4Cl", "space_group": "P4/nmm", "property": "phonon spectrum", "method": {"name": "harmonic phonons by finite displacements in r²SCAN", "program": "The DFT code for the forces and phonopy 4.13 for the interpolation, with our own scripts for the force constants and sums", "known_error": "In our tests of r²SCAN on insulators without moments, the highest optical frequency at Γ, without any longitudinal shift, was typically 1.3% from the measured one (91 crystals) and the entropy at 298 K 1.2% (62), with nine in ten within about 6 and 4%, but one soft polar mode was 30% too low."}, "notes": ["The force constants are from frozen waves at 6 distinct wavevectors, on a superlattice that is at least 10 Å across.", "The LO–TO splitting is from Born charges and ε∞ found by perturbation theory with r²SCAN.", "The optical frequencies at Γ are without the shift of the longitudinal modes.", "The sums over the modes are given whether or not the crystal survives to each temperature, and leave out anharmonicity and thermal expansion.", "An instability between the calculated wavevectors could be missed, as could a weak one to a uniform strain.", "The Debye temperature is that of a Debye spectrum with the same mean frequency, and can lie far from the usual one, which rests on the sound waves.", "The dispersion's lines are in the reciprocal axes of the conventional cell, and run from Γ up to the wave that doubles the primitive cell. A point with * is interpolated, which is least sure for the lowest branches, and can make a real mode imaginary. At ζ = 0 the longitudinal modes have their shift for that direction.", "The remaining notes are on the crystal's structure and ground state.", "In a wide-gap oxide of Ti, V, Nb, Ta, Mo or W, the gap in r²SCAN is typically 0 to 15% below the measured edge of absorption, by our tests."], "structure": {"origin_choice": 2, "cell": {"a": 7.456, "c": 5.304}, "sites": [["Na", "2c", 0.25, 0.25, 0.3566], ["Na", "4d", 0, 0, 0], ["Mo", "2b", 0.75, 0.25, 0.5], ["O", "8i", 0.25, 0.5602, 0.299], ["Cl", "2c", 0.25, 0.25, 0.8415]], "relaxed_in": "r²SCAN", "starting_structure": "a measured one from the Crystallography Open Database"}, "values": {"has_imaginary_modes": false, "highest_frequency_cm-1": 920, "optical_frequencies_at_gamma_cm-1": [86, 90, 95, 95, 105, 105, 113, 120, 120, 127, 131, 131, 139, 141, 144, 144, 151, 151, 151, 164, 165, 165, 186, 194, 206, 206, 217, 242, 242, 243, 243, 286, 290, 304, 322, 322, 323, 323, 338, 348, 349, 358, 373, 816, 841, 841, 850, 850, 868, 911, 913], "highest_longitudinal_frequency_at_gamma_cm-1": 920, "frequencies_at_zone_boundary_cm-1": {"X": [56, 56, 60, 60, 94, 94, 105, 105, 118, 118, 118, 118, 130, 130, 131, 131, 147, 147, 154, 154, 159, 159, 170, 170, 180, 180, 197, 197, 220, 220, 223, 223, 242, 242, 288, 288, 313, 313, 329, 329, 331, 331, 355, 355, 364, 364, 828, 828, 845, 845, 889, 889, 912, 912], "M": [61, 61, 74, 74, 94, 94, 98, 98, 125, 125, 130, 130, 133, 133, 144, 144, 149, 149, 153, 153, 159, 159, 165, 165, 196, 196, 196, 196, 202, 202, 218, 218, 220, 220, 288, 288, 311, 311, 332, 332, 337, 337, 360, 360, 361, 361, 824, 824, 835, 835, 902, 902, 912, 912], "Z": [68, 70, 70, 74, 74, 84, 84, 89, 107, 108, 108, 126, 126, 136, 142, 142, 142, 150, 150, 158, 158, 161, 163, 176, 177, 189, 193, 211, 211, 238, 238, 238, 244, 244, 263, 275, 301, 330, 330, 330, 332, 334, 334, 359, 361, 383, 835, 843, 843, 844, 844, 909, 911, 915], "R": [79, 79, 86, 86, 91, 91, 95, 95, 108, 108, 124, 124, 129, 129, 145, 145, 148, 148, 151, 151, 163, 163, 164, 164, 185, 185, 198, 198, 216, 216, 228, 228, 240, 240, 265, 265, 313, 313, 334, 334, 336, 336, 350, 350, 374, 374, 836, 836, 844, 844, 880, 880, 913, 913], "A": [79, 79, 82, 82, 100, 100, 101, 101, 117, 117, 134, 134, 137, 137, 146, 146, 147, 147, 155, 155, 157, 157, 161, 161, 193, 193, 201, 201, 203, 203, 216, 216, 238, 238, 261, 261, 318, 318, 320, 320, 343, 343, 365, 365, 372, 372, 822, 822, 860, 860, 874, 874, 912, 912]}, "dispersion_cm-1": {"(ζ, 0, 0)": {"ζ = 0": [0, 0, 0, 86, 90, 95, 95, 105, 105, 113, 120, 120, 127, 131, 131, 139, 141, 144, 151, 151, 151, 155, 164, 165, 175, 186, 194, 206, 217, 226, 242, 242, 243, 261, 286, 290, 304, 322, 323, 323, 336, 338, 348, 349, 358, 373, 816, 841, 850, 850, 868, 899, 911, 913], "ζ = 1/4*": [29, 31, 54, 79, 84, 95, 100, 108, 114, 116, 117, 121, 126, 135, 135, 139, 142, 143, 144, 149, 159, 160, 162, 163, 178, 189, 191, 204, 217, 224, 232, 242, 243, 246, 286, 290, 306, 319, 324, 325, 333, 336, 351, 353, 359, 370, 819, 841, 842, 848, 877, 897, 911, 913], "ζ = 1/2": [56, 56, 60, 60, 94, 94, 105, 105, 118, 118, 118, 118, 130, 130, 131, 131, 147, 147, 154, 154, 159, 159, 170, 170, 180, 180, 197, 197, 220, 220, 223, 223, 242, 242, 288, 288, 313, 313, 329, 329, 331, 331, 355, 355, 364, 364, 828, 828, 845, 845, 889, 889, 912, 912]}, "(ζ, ζ, 0)": {"ζ = 0": [0, 0, 0, 86, 90, 95, 95, 105, 105, 113, 120, 120, 127, 131, 131, 139, 141, 144, 151, 151, 151, 155, 164, 165, 175, 186, 194, 206, 217, 226, 242, 242, 243, 261, 286, 290, 304, 322, 323, 323, 336, 338, 348, 349, 358, 373, 816, 841, 850, 850, 868, 899, 911, 913], "ζ = 1/4*": [39, 47, 71, 72, 84, 98, 98, 110, 115, 115, 125, 125, 125, 133, 138, 139, 145, 146, 147, 148, 156, 159, 163, 167, 182, 188, 191, 204, 214, 217, 230, 231, 234, 244, 287, 289, 308, 316, 325, 330, 334, 337, 354, 355, 359, 367, 821, 838, 838, 841, 886, 901, 912, 913], "ζ = 1/2": [61, 61, 74, 74, 94, 94, 98, 98, 125, 125, 130, 130, 133, 133, 144, 144, 149, 149, 153, 153, 159, 159, 165, 165, 196, 196, 196, 196, 202, 202, 218, 218, 220, 220, 288, 288, 311, 311, 332, 332, 337, 337, 360, 360, 361, 361, 824, 824, 835, 835, 902, 902, 912, 912]}, "(0, 0, ζ)": {"ζ = 0": [0, 0, 0, 86, 90, 95, 95, 105, 105, 113, 120, 120, 127, 131, 131, 139, 143, 144, 144, 151, 151, 151, 165, 165, 186, 194, 206, 206, 217, 218, 242, 242, 243, 243, 286, 304, 304, 322, 322, 323, 323, 338, 348, 349, 358, 390, 816, 841, 841, 850, 850, 911, 913, 920], "ζ = 1/4*": [41, 41, 70, 77, 88, 88, 89, 99, 99, 111, 111, 127, 131, 131, 140, 140, 141, 148, 151, 151, 161, 161, 161, 161, 178, 185, 207, 208, 208, 223, 240, 240, 244, 244, 279, 290, 302, 326, 326, 329, 329, 335, 336, 359, 359, 387, 826, 841, 841, 847, 847, 910, 911, 918], "ζ = 1/2": [68, 70, 70, 74, 74, 84, 84, 89, 107, 108, 108, 126, 126, 136, 142, 142, 142, 150, 150, 158, 158, 161, 163, 176, 177, 189, 193, 211, 211, 238, 238, 238, 244, 244, 263, 275, 301, 330, 330, 330, 332, 334, 334, 359, 361, 383, 835, 843, 843, 844, 844, 909, 911, 915]}}, "density_of_states": {"bin_width_cm-1": 50, "percent_of_modes": [1, 12, 21, 17, 13, 4, 12, 6, 0, 0, 0, 0, 0, 0, 0, 0, 7, 4, 4]}, "mean_frequency_cm-1": 295, "mean_frequency_by_element_cm-1": {"Na": 180, "Mo": 289, "O": 418, "Cl": 156}, "debye_temperature_of_the_mean_frequency_K": 567, "widest_gap_cm-1": 426, "branch_groups": [{"branches": 46, "range_cm-1": [0, 390], "kinetic_energy_percent": {"Na": 39, "O": 37, "Cl": 13, "Mo": 10}}, {"branches": 8, "range_cm-1": [816, 920], "kinetic_energy_percent": {"O": 85, "Mo": 15}}], "zero_point_energy_meV_per_atom": 54.9, "vibrational_free_energy_meV_per_atom": {"50 K": 55, "100 K": 52, "200 K": 38, "298 K": 15, "600 K": -94, "1000 K": -294}, "vibrational_entropy_J_per_K_mol_atoms": {"50 K": 2.2, "100 K": 8.0, "200 K": 18.5, "298 K": 26.2, "600 K": 41.7, "1000 K": 53.9}, "isochoric_heat_capacity_J_per_K_mol_atoms": {"50 K": 5.0, "100 K": 11.9, "200 K": 18.0, "298 K": 20.5, "600 K": 23.4, "1000 K": 24.3}, "isochoric_specific_heat_at_298_K_J_per_g_K": 0.698, "mean_on_site_force_constant_N_per_m": {"Na": 48, "Mo": 979, "O": 249, "Cl": 59}, "rms_displacement_along_one_axis_at_298_K_Å": {"Na": 0.126, "Mo": 0.091, "O": 0.126, "Cl": 0.121}, "rms_displacement_along_one_axis_at_0_K_Å": {"Na": 0.068, "Mo": 0.038, "O": 0.068, "Cl": 0.06}, "rms_displacement_by_axis_at_298_K_Å": {"Na": {"c": 0.13, "perpendicular to c": 0.124}, "Mo": {"c": 0.096, "perpendicular to c": 0.088}, "O": {"c": 0.129, "perpendicular to c": 0.125}, "Cl": {"c": 0.099, "perpendicular to c": 0.13}}}, "ground_state": {"method": "r²SCAN", "program": "dft", "energy_above_hull_meV_per_atom": 1, "magnetic_order": "none"}, "notes_on_the_results": {"notes": ["The zone's boundary is listed only where a wave doubles the cell. The softest mode there has 39% of its kinetic energy on Mo, 26% on O, 22% on Na and 13% on Cl, and moves the atoms mostly along c."]}, "run_times": {"this_property": ["r²SCAN single point (18 atoms, 64 k-points): 16 s on 4 vCPUs (AMD EPYC).", "r²SCAN single point, 45 runs: from 8 s (18 atoms, 64 k-points) to 24 s (36 atoms, 32 k-points) on 16 vCPUs (AMD EPYC), summing to 12 min.", "r²SCAN DFPT permittivity and Born charges with their ground state (18 atoms, 45 k-points, further k-points of its own for the field's response): 10 s on 16 vCPUs (Intel Xeon).", "phonopy, phonon spectrum and thermal properties from given force constants (18 atoms): 3 s on 4 vCPUs (AMD EPYC).", "phonopy, phonon density of states from given force constants (18 atoms): 2 s on 4 vCPUs (AMD EPYC).", "phonopy, phonon dispersion from given force constants (18 atoms): 2 s on 4 vCPUs (AMD EPYC).", "Together these used 3.3 vCPU-hours."]}}